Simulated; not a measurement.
{"formula": "HoPdGe", "space_group": "Pmmn", "property": "electric field gradients and quadrupole couplings", "method": {"name": "r²SCAN", "program": "our DFT code", "known_error": "In our tests on 74 crystals, 83 quadrupole couplings of various elements lay typically 10% from the measured ones, and within 25% four times in five, though small ones can be far off."}, "notes": ["The gradients are for atoms at rest. Vzz is the tensor's principal value of largest size. A coupling is the size of eQVzz/h, for the isotope's tabulated quadrupole moment Q (Stone, IAEA, INDC(NDS)-0833, 2021). A site's number counts its element's sites in the structure's order.", "In our tests on five metals of lanthanides with 4f in the core, each relaxed in both codes, our DFT code's and VASP's gradients at atoms other than the lanthanide and Pt differed by up to a quarter, and small ones and their asymmetries by more.", "Any hyperfine field from the 4f moments of Ho is left out.", "The remaining notes are on the crystal's structure and ground state.", "Ho is calculated as trivalent, with its 4f electrons held in the core, so their moment and levels are left out. Its PAW file is pslibrary's, regenerated with an added f projector that was set by agreement with VASP."], "caution": "Some of these results are doubtful; see the notes after them.", "values": {"sites": {"Ho1": {"Vzz_1e21_V_per_m2": null}, "Ho2": {"Vzz_1e21_V_per_m2": null}, "Ho3": {"Vzz_1e21_V_per_m2": null}, "Pd1": {"Vzz_1e21_V_per_m2": 15.9, "asymmetry": 0.12, "isotope": "105Pd", "quadrupole_coupling_size_MHz": 253, "highest_NQR_line_MHz": 75.7}, "Pd2": {"Vzz_1e21_V_per_m2": 5.87, "asymmetry": 0.39, "isotope": "105Pd", "quadrupole_coupling_size_MHz": 93.7, "highest_NQR_line_MHz": 27.3}, "Ge1": {"Vzz_1e21_V_per_m2": 5.67, "asymmetry": 0.15, "Vzz_axis": "at 61° to its shortest bond (to Pd)", "isotope": "73Ge", "quadrupole_coupling_size_MHz": 26.9, "highest_NQR_line_MHz": 4.47}, "Ge2": {"Vzz_1e21_V_per_m2": 10.4, "asymmetry": 0.21, "Vzz_axis": "along b (towards a neighbouring Ge)", "isotope": "73Ge", "quadrupole_coupling_size_MHz": 49.2, "highest_NQR_line_MHz": 8.17}}}, "structure": {"origin_choice": 2, "cell": {"a": 4.376, "b": 13.874, "c": 7.54}, "sites": [["Ho", "2a", 0.25, 0.25, 0.2032], ["Ho", "2b", 0.25, 0.75, 0.2109], ["Ho", "4e", 0.25, 0.0014, 0.2846], ["Pd", "4e", 0.25, 0.1409, 0.5754], ["Pd", "4e", 0.25, 0.5953, 0.9181], ["Ge", "4e", 0.25, 0.1071, 0.9077], ["Ge", "4e", 0.25, 0.6528, 0.5909]], "relaxed_in": "r²SCAN", "starting_structure": "a calculated one from the Materials Project"}, "ground_state": {"method": "r²SCAN", "program": "our DFT code", "energy_above_hull_meV_per_atom": 0, "magnetic_order_without_4f_moments": "none"}, "notes_on_the_results": {"notes": ["In 10²¹ V/m², Vzz comes out as +3.05 (asymmetry 0.17) at Ho1, +3.32 (asymmetry 0.58) at Ho2 and +3.47 (asymmetry 0.05) at Ho3. That isn't given as a value, since the 4f electrons are frozen as a round shell, which leaves out their own gradient.", "By Löwdin's projections, Ge1's p orbital along the axis of Vzz holds 1.03 electrons, and the two across it 1.10 each on average; Ge2's p orbital along the axis of Vzz holds 0.90 electrons, and the two across it 1.11 each on average. These counts move charge from anions to cations, so they compare only between sites with like neighbours, and to about 0.03 electron. In our tests such counts followed large changes of a gradient, but not always those of about 10%.", "The gradient at Pd1 and Pd2 is what is left of large parts that cancel. In our repeats of gradients over 0.3 × 10²¹ V/m² that passed our other checks, our DFT code's and VASP's sizes differed by over a quarter at 3 of 36 sites of Pd and 12 of 55 of Pt.", "At Pd1 and Pd2, a coarser mesh of k-points may change the gradient by up to a quarter, or by 0.04 × 10²¹ V/m² where it is small."]}, "run_times": {"this_property": ["Our DFT code, r²SCAN single point with electric field gradients, 2 runs (24 atoms): 31 s (210 k-points) and 56 s (448 k-points) on 16 vCPUs (AMD EPYC).", "Our DFT code, r²SCAN single point (24 atoms, 210 k-points): 42 s on 16 vCPUs (AMD EPYC).", "Together these used 34 vCPU-minutes."]}}